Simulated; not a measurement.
{"formula": "MnB4O7", "space_group": "Cmcm", "property": "band gap and magnetic moments under pressure", "method": {"name": "r²SCAN+U (U = 1.7 eV on Mn), from cells of slightly less and more volume with the shape and atoms relaxed, at 0 K", "program": "dft", "known_error": "In our tests of r²SCAN on nine mostly stiff crystals without moments, the gap's dE/d ln V was on average 1.0 eV from the measured one and its dE/dP 7 meV per GPa, though a soft crystal's error per GPa can be many times that, and those tests say nothing of a magnet's slopes."}, "notes": ["The remaining notes are on the crystal's structure and ground state.", "A real form can lie above another if it is made at high pressure or temperature. DFT can also misrank two forms, as r²SCAN puts rutile above anatase, and hcp Co above bcc.", "In our tests on oxides of divalent Mn or Ni, the gap in r²SCAN with a U was mostly too narrow, by up to 1.8 eV.", "r²SCAN+U can choose the wrong magnetic order, or give one to a crystal that really has none."], "caution": "Some of these results are doubtful; see the notes after them.", "values": {"gap_slope_with_pressure_meV_per_GPa": null, "gap_slope_with_log_volume_eV": null, "least_direct_gap_slope_with_log_volume_eV": null, "log_moment_slope_with_log_volume": 0.03, "hydrostatic_bulk_modulus_GPa": 221}, "structure": {"cell": {"a": 10.888, "b": 6.65, "c": 5.191}, "sites": [["Mn", "4c", 0, 0.2223, 0.25], ["B", "8e", 0.293, 0, 0], ["B", "8g", 0.1194, 0.7966, 0.25], ["O", "4c", 0, 0.9015, 0.25], ["O", "8g", 0.2156, 0.9737, 0.25], ["O", "16h", 0.1331, 0.3223, 0.5234]], "relaxed_in": "r²SCAN+U (U = 1.7 eV on Mn)", "starting_structure": "a calculated one from the Materials Project"}, "ground_state": {"method": "r²SCAN+U", "program": "dft", "energy_above_hull_meV_per_atom": 31, "band_gap_eV": 5.37, "magnetic_order": "antiferromagnetic"}, "notes_on_the_results": {"notes": ["With 2% less and more volume (steps of 0.02 in ln V), and the shape and atoms relaxed, in the same magnetic order, the pressure changes by +4.62 and −4.24 GPa, which is a bulk modulus of 221 GPa. Each 1% of volume changes a by 0.27%, b by 0.37% and c by 0.35%.", "The r²SCAN+U gap changes by −78 meV when squeezed and by +67 meV when stretched. Those make no single slope. The squeezed side alone gives a dE/d ln V of 3.91 eV and the stretched side 3.33, and neither counts as a result.", "The least direct gap changes by −81 meV when squeezed and by +72 meV when stretched. Those make no single slope. The squeezed side alone gives a dE/d ln V of 4.03 eV and the stretched side 3.62, and neither counts as a result.", "The integral of the spin density's size, which is 0.41 μB per atom, changes by −0.05% when squeezed and by +0.05% when stretched, so d ln m/d ln V is 0.03.", "The remaining notes are on the crystal's structure and ground state.", "The crystal lies 31 meV per atom above another structure of this formula, one from the Materials Project in space group Pbca."]}, "run_times": {"this_property": ["r²SCAN+U relaxation in a fixed cell, 7 runs (48 atoms, 108 k-points, spin-polarised): from 38 s (2 steps) to 63 s (5 steps) on 16 vCPUs (AMD EPYC), summing to 6.0 min.", "r²SCAN+U single point with band energies, 3 runs (48 atoms, 108 k-points, spin-polarised): from 31 s to 36 s (both of those: bands at 29 k-points) on 16 vCPUs (AMD EPYC), summing to 99 s.", "Together these used 2.0 vCPU-hours."]}}